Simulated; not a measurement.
{"formula": "InI", "space_group": "Cmcm", "property": "the electronic and static permittivities, Born charges and optical vibrations at Γ", "method": {"name": "the dielectric response, starting from the crystal as relaxed in r²SCAN+rVV10", "program": "our DFT code", "run_in": "r²SCAN+rVV10", "as_run": ["Our DFT code calculated the response to a field by perturbation theory in r²SCAN, and the vibrations at Γ from displacements in r²SCAN+rVV10, for the relaxed crystal."], "by_quantity": ["birefringence: r²SCAN, of the electrons alone, at long wavelengths; in size", "electronic permittivity: r²SCAN", "refractive index: r²SCAN, of the electrons alone, at long wavelengths"], "in_general": "Perturbation theory gives the electronic permittivity and, except in most magnets, the Born charges. Where it can't take the ground state's functional, another stands in. Harmonic vibrations give the ions' part. Against measurements, r²SCAN's electronic permittivity was typically 5% off (HSE06's 2%), at worst 31% high or 66% low, and the top frequency 3%. Across 120 crystals, r²SCAN's static permittivity was typically 4% off below 20, and 21% above. Our DFT code gives the electrons' response and force constants. A repeat uses VASP. Our own scripts take slopes where runs give only forces or Berry phases, impose symmetry and sum rules, find the modes, and apply Gonze and Lee's formulas.", "caveats": ["In our tests r²SCAN's ε∞ was 7% above measurement in GaAs, but 29% in Cu₂O, whose band edge has d states."]}, "notes": ["Our DFT code calculated the response to a field by perturbation theory in r²SCAN, and the vibrations at Γ from displacements in r²SCAN+rVV10, for the relaxed crystal."], "caution": "Some of these results are doubtful; see the notes after them.", "values": {"electronic_permittivity": "9.1 (in r²SCAN)", "static_permittivity": 44.3, "refractive_index": "3.017 (in r²SCAN)", "birefringence": "0.269 (in r²SCAN)", "lowest_optical_vibration_at_Γ_in_cm⁻¹": 20, "highest_vibration_at_Γ_without_the_longitudinal_shift_in_cm⁻¹": 89, "highest_vibration_at_Γ_with_the_longitudinal_shift_in_cm⁻¹": 110}, "structure": {"cell": {"a": 4.831, "b": 12.653, "c": 4.711}, "sites": [["In", "4c", 0, 0.0995, 0.25], ["I", "4c", 0, 0.353, 0.25]], "relaxed_in": "r²SCAN+rVV10", "starting_structure": "a measured one from the Crystallography Open Database"}, "notes_on_the_results": {"notes": ["Electronic permittivity ε∞, with the ions held: 8.34 along a, 9.00 along b and 9.97 along c, with a mean of 9.10. Well below the gap and above the vibrations, the mean gives a refractive index of 3.017, and the birefringence is 0.269. In r²SCAN, whose gaps are usually too narrow, the least direct gap is only 1.40 eV, so the index and the figures that follow from it may be too large. In our tests r²SCAN's ε∞ was 7% above measurement in GaAs, but 29% in Cu₂O, whose band edge has d states.", "Born charges in e, as means over directions: In +2.61, I −2.61.", "Static permittivity, with the ions free and the cell held: 39.1 along a, 32.1 along b and 61.7 along c, with a mean of 44.3. Of the 35.2 that the ions add to the mean, 17.2 comes from the vibration at 39 cm⁻¹ (kinetic energy 53% In and 47% I), 10.2 from that at 50 cm⁻¹ (53% In and 47% I) and 7.71 from that at 58 cm⁻¹ (53% In and 47% I). The polar vibrations' mean frequency, weighted by what each adds and taken over inverse squares, is 44 cm⁻¹.", "Optical vibrations at Γ, without the longitudinal shift, in cm⁻¹: 20, 39*, 43, 50*, 58*, 59, 68, 69, 89. Those marked * are infrared-active. The lowest one's kinetic energy is 97% In, and the highest one's 52% I and 48% In. With the field that a long polar wave brings, the highest frequency in any direction is 110 cm⁻¹."], "on_the_method": {"caveats": ["In r²SCAN, whose gaps are usually too narrow, the least direct gap is only 1.40 eV, so the index and the figures that follow from it may be too large."]}}, "run_times": {"this_calculation": ["Our DFT code, r²SCAN+rVV10 finite-difference Γ-point phonons with their ground state (4 atoms, 160 k-points): 1.7 min on 16 vCPUs (Intel Xeon).", "Our DFT code, r²SCAN DFPT permittivity and Born charges with their ground state (4 atoms, 160 k-points, 1,008-point non-uniform k-mesh for the field's response in a reduced basis): 8.4 min on 4 vCPUs (Intel Xeon).", "Together these used 62 vCPU-minutes."]}}